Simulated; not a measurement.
{"formula": "SnTa2O6", "space_group": "C2/c", "property": "point defect", "of": {"defect": "Sn on Ta's site"}, "method": {"name": "r²SCAN supercell at one k-point, searched from several starting structures in PBEsol, corrected for its size, and set against HSE06's band edges", "program": "VASP 6.6.1, with our DFT code for the band edges and the permittivity, and pydefect 0.10.1 for the correction", "known_error": "This sort of defect wasn't checked systematically, but donors' levels deeper than 0.1 eV were 0.4 eV from measured ones on average, and anion vacancies' 0.6 eV, and localised holes were up to 0.8 eV too deep; formation energies were 0.5 eV off for Schottky and Frenkel pairs, nearly all in halides, and a like calculation of neutral oxygen vacancies was 0.8 eV off."}, "notes": ["Charges from +1 to −1 were calculated, in a supercell of 72 atoms whose images lie 10.4 Å apart. There, at one mean-value k-point, away from Γ, VASP relaxed eight defect structures with PBEsol, and then, with r²SCAN, the best at each charge that the defect held. A relaxation stops, often at its first step in the second functional, once it is predicted to gain under 4 meV more in the first or 8 meV in the second, and that gain is counted. One that runs out of steps may have up to 50 meV left. The size correction (after Kumagai and Oba) uses a static permittivity of 21 to 123 by axis.", "Only the nearest neighbours are listed, so longer bonds may be left out. In such a compound of Ta, HSE06's gap may be too wide as well as too narrow, and the levels' depths err with it. The edges' error also passes into the formation energies of charged states, and of those with a shallow or localised carrier.", "The remaining notes are on the crystal's structure and ground state.", "The gap in r²SCAN is typically 20 to 30% too narrow, by our tests."], "caution": "Some of these results are doubtful; see the notes after them.", "values": {"host_band_gap_eV": 3.03, "stable_charges": [0, -1], "further_charges_may_be_stable": true, "transition_levels": [{"charges": "0/-1", "above_valence_band_eV": 0.61, "below_conduction_band_eV": 2.42, "kind": "hole localised at the defect"}], "formation_energy_with_fermi_level_at_valence_band_top_eV": {"0": 1.29, "-1": 1.9}, "formation_energy_with_fermi_level_in_mid_gap_eV": 0.38, "growth_for_these_energies": {"favours_the_defect": "most", "chemical_potentials_from_elements_at_0_K_eV": {"Sn": -0.51, "Ta": -4.44}, "in_equilibrium_with": ["solid SnO₂ from the Materials Project"]}, "opposite_growth": {"chemical_potentials_from_elements_at_0_K_eV": {"Sn": 0.0, "Ta": -3.17}, "in_equilibrium_with": ["elemental Sn", "solid Ta₂O₅ (structure by analogy)"], "adds_to_formation_energy_eV": 0.76}, "unpaired_electrons": {"0": 1, "-1": 0}}, "structure": {"cell": {"a": 17.264, "b": 4.87, "c": 5.556, "beta": 91.38}, "sites": [["Sn", "4e", 0, 0.2289, 0.25], ["Ta", "8f", 0.1699, 0.2434, 0.6635], ["O", "8f", 0.073, 0.08, 0.5945], ["O", "8f", 0.1442, 0.4594, 0.928], ["O", "8f", 0.2188, 0.062, 0.3515]], "relaxed_in": "r²SCAN", "starting_structure": "a calculated one from the Materials Project"}, "ground_state": {"method": "r²SCAN", "program": "our DFT code", "energy_above_hull_meV_per_atom": 0, "magnetic_order": "none"}, "notes_on_the_results": {"notes": ["Aligned by the mean electrostatic potential, HSE06's valence-band top lies 0.29 eV below r²SCAN's, and its conduction-band bottom 0.33 eV above r²SCAN's, whose gap is 2.42 eV with the supercell's settings. These values leave out spin–orbit coupling, which narrows the ground state's gap by 0.05 eV. Unless it is said below, a deep level stays put while those edges move, so its depth changes by that edge's shift.", "At the level (0/−1) the hole is localised on a single Sn (one with 4 O neighbours). Its energy is taken from the orbital that it empties, in the distorted cell with that orbital filled, since r²SCAN would spread it out, and moves with the valence-band top from r²SCAN to HSE06. In our tests holes that spread this far over their neighbours came out 0.2 to 0.3 eV too deep in a cell of the usual size. It isn't known whether the defect can turn positive, since no starting structure put a second hole into the first one's distortion.", "At a charge of −1, it has 6 O at 2.00 to 2.13 Å, where Ta had 6 O at 1.87 to 2.15 Å. At a charge of 0 the defect has the localised hole. 45% of its orbital is on one Sn, with 17% in all on two O nearby. The Sn's 4 bonds to O, of 2.18 to 2.52 Å, shorten by between 0.07 and 0.24 Å. The Sn moves 0.25 Å relative to those neighbours.", "The following capture's numbers are only for information, and aren't settled, since the carrier is loosely trapped, and in GaN such a one's emission came out 0.8 eV too low. At a charge of 0 the defect can capture an electron from the conduction-band bottom, which frees 2.42 eV. The atoms then move, by 2.9 amu^½ Å in mass-weighted distance, and give 0.80 eV to phonons, so the emission peaks at 1.62 eV. Of that relaxation, 0.27 eV is the correction for the cell's size, mostly for the ions' polarisation beyond it. The motion and its forces are only those within the cell. By the forces that set off that motion, the phonons' mean energy is 59 meV, and so the Huang–Rhys factor is 13. That makes the band 0.51 eV wide at half its height in the cold, and 0.57 eV at 300 K. The two states' parabolas cross 0.83 eV up, which is the classical barrier to capture without light. Any error in HSE06's gap passes into these energies.", "By this method a hole also traps itself in the perfect crystal, by 0.38 eV, so no more than the rest of its depth binds it to the defect.", "With the Fermi level at the valence-band top, the formation energy is 4.57 eV at a charge of +1. By these runs that charge is never stable, and in a larger cell the defect may not keep it.", "O₂ is taken as no richer than at 1000 K and 1 bar, and all else is at 0 K. With the Fermi level less than 1.13 eV below the conduction-band bottom its energy is below zero, so it would form until it had pushed the Fermi level back.", "The remaining notes are on the crystal's structure and ground state.", "The crystal's relaxation began in space group Cc with 18 atoms in the primitive cell, and ended within 0.03 Å of the higher symmetry of space group C2/c."]}, "run_times": {"this_property": ["Our DFT code, r²SCAN single point (18 atoms, 36 k-points): 8 s on 4 vCPUs (AMD EPYC).", "Our DFT code, HSE06 single point with band energies (18 atoms, 36 k-points, bands at 3 k-points): 67 s on 16 vCPUs (AMD EPYC).", "Our DFT code, r²SCAN single point with band energies (18 atoms, 100 k-points, bands at 4 k-points): 13 s on 4 vCPUs (AMD EPYC).", "Our DFT code, r²SCAN DFPT Γ-point phonons, permittivity and Born charges with their ground state (18 atoms, 72 k-points, further k-points of its own for the field's response): 49 s on 16 vCPUs (AMD EPYC).", "pydefect, finite-size charge corrections, 13 runs: 2 to 3 s each on 4 vCPUs (AMD EPYC), summing to 32 s.", "Its runs, timed or not, include those on the perfect crystal, and any on an element, but not those behind its hull of competing phases."]}}